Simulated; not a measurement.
{"formula": "BaZnOSe", "space_group": "Cmcm", "property": "effective masses", "method": {"name": "r²SCAN without spin–orbit coupling or phonons, as the bare bands' conductivity masses, averaged over each edge's carriers at 300 K", "program": "The DFT code and BoltzTraP2 26.3.1", "known_error": "In our tests against HSE06 with spin–orbit coupling, r²SCAN's mean masses were 8% off for the electrons of 12 semiconductors and 13% off for the holes of nine, which were mostly too light."}, "notes": ["A carrier's mass is the harmonic mean over directions.", "The distance to the next band is the least at one k-point, among the states within 0.1 eV of the edge.", "The remaining notes are on the crystal's structure and ground state.", "The gap of an oxide of Zn, Cd, In or tetravalent Sn in r²SCAN is often half the real one."], "values": {"electron_mass_mₑ": 0.27, "electron_masses_by_direction_mₑ": {"along a": 0.17, "along b": 0.31, "along c": 0.48}, "electron_density_of_states_mass_mₑ": 0.31, "effective_density_of_conduction_states_at_300_K_per_cm3": 4.4e+18, "conduction_bottom_at": "Γ", "distance_to_the_next_conduction_band_eV": 0.92, "hole_mass_mₑ": 0.75, "hole_masses_by_direction_mₑ": {"along c": 0.36, "along b": 1.5, "along a": 1.9}, "hole_density_of_states_mass_mₑ": 0.94, "effective_density_of_valence_states_at_300_K_per_cm3": 2.3e+19, "valence_top_at": "Γ", "distance_to_the_next_valence_band_eV": 0.29}, "structure": {"cell": {"a": 4.081, "b": 13.257, "c": 6.187}, "sites": [["Ba", "4c", 0, 0.3977, 0.25], ["Zn", "4c", 0, 0.0932, 0.25], ["O", "4a", 0, 0, 0], ["Se", "4c", 0, 0.6934, 0.25]], "relaxed_in": "r²SCAN", "starting_structure": "a calculated one from the Open Quantum Materials Database"}, "ground_state": {"method": "r²SCAN", "program": "dft", "energy_above_hull_meV_per_atom": 25, "magnetic_order": "none"}, "notes_on_the_results": {"notes": ["The remaining notes are on the crystal's structure and ground state.", "The crystal's relaxation began in space group Pnma with 16 atoms in the primitive cell, and ended within 0.03 Å of the higher symmetry of space group Cmcm."]}, "run_times": {"this_property": ["r²SCAN single point with band energies (8 atoms, 72 k-points, bands at 70 k-points): 14 s on 4 vCPUs (AMD EPYC).", "r²SCAN single point with band energies, 2 runs (8 atoms, 72 k-points): 11 s (bands at 125 k-points) and 14 s (bands at 135 k-points) on 4 vCPUs (AMD EPYC).", "r²SCAN single point with band energies, 3 runs (8 atoms, 72 k-points): from 7 s (bands at 234 k-points) to 10 s (bands at 320 k-points) on 16 vCPUs (AMD EPYC), summing to 27 s.", "BoltzTraP2, band interpolation and Boltzmann transport (8 atoms, 3 bands, 532 irreducible k-points): 28 s on 4 vCPUs (AMD EPYC).", "Together these used 12 vCPU-minutes."]}}